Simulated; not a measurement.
{"formula": "AgAl6", "space_group": "P-1", "property": "Bader charges", "method": {"name": "r²SCAN, with Bader's analysis of the density", "program": "our DFT code", "known_error": "In our tests on over 100 crystals, our DFT code's and VASP's mean charges of an element differed by 0.01 e in the median, and by about 0.3 e at most, in perchlorates, where our DFT code's match a calculation with all the electrons."}, "notes": ["Sites are numbered by element in the order of the structure's list, and are given only where an element's atoms differ by 0.05 e or more.", "A Bader charge is not an oxidation state: in a salt it's usually smaller, and in an alloy it also counts how the atoms share the space.", "Our own script averages the atoms' charges, and gives any maximum of the density on a bond between two like atoms of a non-metal or metalloid to those atoms.", "Electrons between the atoms, as in an electride, count as an atom's unless the density has a maximum there.", "The remaining notes are on the crystal's structure and ground state.", "The crystal's structure is within 0.1 Å of space group C2/m."], "caution": "The crystal's structure or ground state is in some doubt; see the notes after the results.", "structure": {"cell": {"a": 4.033, "b": 4.899, "c": 6.346, "alpha": 83.38, "beta": 90.18, "gamma": 66.12}, "sites": [["Ag", "1a", 0, 0, 0], ["Al", "2i", 0.1446, 0.7103, 0.427], ["Al", "2i", 0.2821, 0.4358, 0.8548], ["Al", "2i", 0.43, 0.139, 0.2907]], "relaxed_in": "r²SCAN", "starting_structure": "a calculated one from the Alexandria database"}, "values": {"mean_charges_e": {"Ag": -1.11, "Al": 0.18}, "charges_of_unlike_sites_e": {"Al1": 0.15, "Al2": 0.25, "Al3": 0.15}, "mean_basin_volumes_Å3": {"Ag": 21.6, "Al": 15.3}}, "ground_state": {"method": "r²SCAN", "program": "our DFT code", "energy_above_hull_meV_per_atom": 52, "magnetic_order": "none"}, "notes_on_the_results": {"notes": ["The remaining notes are on the crystal's structure and ground state.", "Another structure of this formula, one from Alexandria in space group R-3m, lies 40 meV per atom below the crystal."]}, "run_times": {"this_property": ["Our DFT code, r²SCAN single point with Bader charges (7 atoms, 840 k-points): 12 s on 16 vCPUs (Intel Xeon)."]}}